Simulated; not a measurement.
{"formula": "GdAl2", "space_group": "Fd-3m", "property": "the elastic constants, and the bulk, shear and Young's moduli", "method": {"name": "small strains, starting from the crystal as relaxed in rVV10", "program": "VASP 6.6.1", "run_in": "rVV10", "as_run": ["VASP strained the relaxed crystal, in rVV10."], "in_general": "The cell is strained slightly along each independent direction, its atoms are relaxed, and the elastic constants are read from the stresses, in the ground state's own method and magnetic order. The moduli are Hill's means for a dense polycrystal at 0 K. They say how a perfect crystal gives at first, and nothing of when it yields or breaks. Our DFT code, VASP or ABINIT gives the forces and stresses, and our own scripts fit the constants to them. Outside our DFT code they also relax the atoms, and they correct VASP's stress for its cutoff."}, "notes": ["VASP strained the relaxed crystal, in rVV10."], "structure": {"origin_choice": 2, "cell": {"a": 7.901}, "sites": [["Gd", "8a", 0.125, 0.125, 0.125], ["Al", "16d", 0.5, 0.5, 0.5]], "relaxed_in": "rVV10", "starting_structure": "a calculated one from the Materials Project"}, "values": {"bulk_modulus_in_GPa": 78, "shear_modulus_in_GPa": 62, "Young's_modulus_in_GPa": 148}, "notes_on_the_results": {"notes": ["Elastic constants in GPa (atoms relaxed under strains of about 2%): C₁₁ = 167, C₁₂ = 33.9, C₄₄ = 59.9.", "A polycrystal, by Hill's mean: bulk modulus 78.2 GPa, shear modulus 62.4 GPa, Young's modulus 148 GPa, Poisson's ratio 0.18."]}, "run_times": {"this_calculation": ["The learned potential PET-OMat, finite-difference Hessian to precondition DFT's relaxation, 3 runs (6 atoms): 1 to 9 s each on 4 vCPUs (Intel Xeon), summing to 19 s.", "VASP, rVV10 relaxation in a fixed cell for the elastic constants, 3 runs (6 atoms, 12×12×12 k-mesh, spin-polarised): from 2.7 min (1 step) to 11 min (2 steps) on 16 vCPUs (AMD EPYC), summing to 25 min.", "Together these used 6.6 vCPU-hours."]}}